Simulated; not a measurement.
{"formula": "CuMgGe2O6", "space_group": "C2/c", "property": "altermagnetism and spin splitting", "method": {"name": "r²SCAN+U (U = 3 eV on Cu)", "program": "dft", "known_error": "Its classing of a given order agreed with a second analysis for all 137 antiferromagnets in our tests, so it is as sure as the calculated order and structure."}, "notes": ["These values belong to the calculated collinear order, which may well not be the real one, and another order would have others.", "The remaining notes are on the crystal's structure and ground state.", "In our tests on ten oxides and oxychlorides of divalent Cu, the gap in r²SCAN with a U missed measured ones by 0.4 eV on average, and was from 1.0 too narrow to 0.4 too wide.", "r²SCAN+U can choose the wrong magnetic order, or give one to a crystal that really has none."], "structure": {"cell": {"a": 9.739, "b": 9.028, "c": 5.152, "beta": 103.59}, "sites": [["Cu", "4e", 0, 0.2331, 0.25], ["Mg", "4e", 0, 0.5921, 0.25], ["Ge", "8f", 0.1991, 0.0931, 0.7721], ["O", "8f", 0.1151, 0.2464, 0.6077], ["O", "8f", 0.1175, 0.4131, 0.1338], ["O", "8f", 0.1392, 0.0669, 0.0722]], "relaxed_in": "r²SCAN+U (U = 3 eV on Cu)", "starting_structure": "a calculated one from the Alexandria database"}, "values": {"is_altermagnet": false, "largest_spin_moment_within_a_sphere_μB": 0.74}, "ground_state": {"method": "r²SCAN+U", "program": "dft", "energy_above_hull_meV_per_atom": 19, "magnetic_order": "antiferromagnetic"}, "notes_on_the_results": {"notes": ["In the calculated order, spins are opposed in all of the Cu–Cu pairs at 4.93 Å and in all at 4.95 Å. The real crystal's pattern can be another.", "It isn't an altermagnet, since an inversion takes one spin's atoms to the other's, which makes the two spins' bands the same at every k-point. None of the orders that were searched is one."]}}